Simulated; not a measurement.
{"formula": "Fr2SrNb2O7", "space_group": "C2/m", "property": "refractive index and optical absorption", "method": {"name": "r²SCAN by independent particles, moved to HSE06's gap, without excitons, local fields, phonons or spin–orbit coupling", "program": "dft", "known_error": "In our tests on 54 crystals with direct gaps over 1.2 eV, it missed the refractive index measured below the gap by 3% on average, while Abbe numbers were about a quarter too high, and absorption near the edge was often only half the measured."}, "notes": ["The onsets share the error of HSE06's gap. In our tests on 25 oxides of early transition metals to which it gave 2 to 4 eV, HSE06 missed the measured gap, mostly an edge of absorption, by 0.4 eV on average, and was usually too wide.", "The remaining notes are on the crystal's structure and ground state.", "Nearly all the compounds of Fr from which the hull is built are copies of like elements' compounds, so a missing competing phase is likelier than usual.", "The gap in r²SCAN is typically 20 to 30% too narrow, by our tests."], "caution": "Some of these results are doubtful; see the notes after them.", "values": {"refractive_index_at_long_wavelengths": 2.06, "electronic_permittivity": 4.23, "refractive_index_at_589_nm": 2.11, "refractive_index_at_589_nm_by_polarisation": {"nearly perpendicular to the bc plane": 2.08, "along b": 2.1, "at 5° from c": 2.16}, "birefringence_at_long_wavelengths": 0.075, "birefringence_at_589_nm": 0.079, "abbe_number": 26, "onset_of_direct_absorption_at_1_per_μm_eV": 4.3, "onset_above_band_gap_eV": 1.14, "onset_of_direct_absorption_at_10_per_μm_eV": 4.65, "direct_absorption_at_589_nm_per_μm": 0, "efficiency_of_an_ideal_solar_cell_0.5_μm_thick_by_direct_absorption_percent": 0.0}, "structure": {"cell": {"a": 5.723, "b": 5.717, "c": 12.845, "beta": 102.62}, "sites": [["Fr", "4i", 0.189, 0, 0.3745], ["Sr", "2a", 0, 0, 0], ["Nb", "4i", 0.4037, 0, 0.8347], ["O", "2b", 0, 0.5, 0], ["O", "4i", 0.3467, 0, 0.6876], ["O", "8j", 0.1785, 0.2502, 0.849]], "relaxed_in": "r²SCAN", "starting_structure": "a guess, made by putting other elements into another crystal's structure, with its cell estimated from like compounds, by learned potentials and a fit to DFT's volumes"}, "ground_state": {"method": "r²SCAN", "program": "dft", "energy_above_hull_meV_per_atom": 9, "magnetic_order": "none"}, "notes_on_the_results": {"notes": ["Every transition is moved up by 0.96 eV, which makes the least direct gap 3.81 eV, as in HSE06. The band gap in HSE06 is 3.16 eV, and without phonons nothing is absorbed between the two.", "The transition across r²SCAN's least direct gap, at Γ, is weak: its Kane energy 2|p|²/m is 0.03 eV, as a mean over polarisations. That is summed over the 2 transitions within about 0.03 eV of the lowest. The first transition at that point whose mean Kane energy is 1 eV or more lies 0.51 eV higher.", "Direct absorption that is under 1 per μm, but can still matter in a thick piece, begins at the least direct gap of 3.81 eV.", "Some polarisation reaches 1 per μm at 4.28 eV, and at 4.98 eV all of them do, a spread of 0.70 eV. The first polarisation lies along b and the last nearly perpendicular to the ab plane, 90° apart.", "Up to 11 eV, the mean ε₂, smoothed by 0.1 eV, has peaks of 6.4 at 6.6 eV and 4.6 at 10.0 eV.", "Sunlight (AM1.5G) offers 1.2 mA/cm² above the band gap of 3.16 eV, of which a film 500 nm thick on a mirror, with no reflection at its front, absorbs 0.0 by direct transitions. With only the radiative loss of a perfect absorber with that gap, a film's efficiency would be 0.0%. With so indirect a gap a real film also absorbs with a phonon's help, as silicon does, and could be far more efficient.", "Spin–orbit coupling, which is left out, narrows the least direct gap by 0.08 eV, and may move the onsets by as much."]}, "run_times": {"this_property": ["HSE06 single point with band energies (12 atoms, 48 k-points, bands at 3 k-points): 24 s on 16 vCPUs (Intel Xeon).", "r²SCAN single point with independent-particle optics, 2 runs (12 atoms, 98 k-points): 35 s (1 k-point for the optics, 36 empty bands) and 11 min (57 empty bands, k·p interpolation between the k-points) on 4 vCPUs (Intel Xeon).", "Together these used 52 vCPU-minutes."]}}